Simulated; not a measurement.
{"formula": "Ag3CuRh2O6", "space_group": "C2/m", "property": "relaxed structure and formation energy", "method": {"name": "r²SCAN+U (U = 3 eV on Cu)", "program": "dft", "known_error": "On oxides, oxysalts and halides of mono- and divalent Cu in our tests, each left out of the fit of its elements' energies, it missed measured formation enthalpies by 0.02 eV per atom on average. Its competing phases and elements may have used any of our builds. Put on one zero, their energies agreed within 0.13 meV per atom in nine of ten, but about one magnetic run in fifty ended in another state."}, "notes": ["A learned potential took the relaxation's first steps, and DFT finished it. No distortion of lower symmetry was looked for, except any that an order of spins or orbitals brings, so the crystal may be unstable against one.", "The hull is built from a list of measured and predicted phases of these elements, in the same method. Most of those were relaxed by a learned potential and then loosely by DFT, which in a few left the potential's cell as it was.", "The energies of the metals with a U, and of O₂, F₂ and Cl₂, each have a shift that is fitted to measured formation enthalpies.", "The states at the Fermi level are averaged over about 0.1 eV.", "A label such as Ag1 counts that element's sites, in the structure's order.", "The formation energy is relative to fcc Ag, Cu's fitted energy, fcc Rh and O₂'s fitted energy.", "Our list of phases has no other structure of this formula, so none was compared.", "r²SCAN+U can choose the wrong magnetic order, or give one to a crystal that really has none."], "caution": "Some of these results are doubtful; see the notes after them.", "values": {"formation_energy_eV_per_atom": -0.718, "energy_above_hull_meV_per_atom": 0, "band_gap_eV": 0.0, "states_at_fermi_level_per_eV_per_atom": 0.2, "unenhanced_sommerfeld_coefficient_mJ_per_K2_per_mol_of_atoms": 0.46, "density_g_per_cm3": 7.67, "volume_Å3_per_atom": 12.44, "magnetic_order": "ferromagnetic", "kind_of_order_is_decided_in_this_method": true, "net_moment_μB_per_formula_unit": 2.0, "dimensions_of_bonding": 3, "is_polar": false, "nearest_neighbours_Å": {"Cu–O": 2.0, "Rh–O": 2.02, "Ag–O": 2.09}, "neighbours": {"Ag1": "2 O at 2.10 Å (180° apart) and 6 Ag (2 at 3.03 and 4 at 3.05 Å)", "Ag2": "2 O at 2.09 Å (180° apart) and 6 Ag at 3.01 to 3.10 Å", "Cu": "6 O (2 at 2.00 and 4 at 2.05 Å) [CuO₆ octahedron, angles 82 to 98°]", "Rh": "6 O (2 at 2.02 and 4 at 2.03 Å) [RhO₆ octahedron, angles 83 to 98°]", "O1": "1 Cu at 2.00 Å, 2 Rh at 2.03 Å and 1 Ag at 2.10 Å", "O2": "2 Rh at 2.02 and 2.03 Å, 1 Cu at 2.05 Å and 1 Ag at 2.09 Å"}, "shortest_distances_of_other_pairs_Å": {"Cu–Rh": 3.03, "Rh–Rh": 3.04, "Ag–Cu": 3.55, "Ag–Rh": 3.55}, "lowest_mixture_of_other_formulas": [{"formula": "RhO2", "space_group": "P4_2/mnm", "share_of_atoms": 0.5, "formation_energy_eV_per_atom": -1.055, "structure_is_from": "the Materials Project"}, {"formula": "Ag3O", "space_group": "P-31m", "share_of_atoms": 0.333, "formation_energy_eV_per_atom": -0.165, "structure_is_from": "the Materials Project"}, {"formula": "CuO", "space_group": "C2/c", "share_of_atoms": 0.167, "formation_energy_eV_per_atom": -0.813, "structure_is_from": "the Materials Project"}], "energy_above_that_mixture_meV_per_atom": 0}, "structure": {"cell": {"a": 5.247, "b": 9.161, "c": 6.47, "beta": 106.3}, "sites": [["Ag", "2a", 0, 0, 0], ["Ag", "4g", 0, 0.3308, 0], ["Cu", "2d", 0, 0.5, 0.5], ["Rh", "4h", 0, 0.1665, 0.5], ["O", "4i", 0.1145, 0, 0.3382], ["O", "8j", 0.1117, 0.3315, 0.3357]], "relaxed_in": "r²SCAN+U (U = 3 eV on Cu)", "before_relaxation": {"source": "a calculated one, made by putting other elements into a structure from the Materials Project or the Crystallography Open Database and relaxing it with the learned potential PET-OMat", "space_group": "C2/m", "cell": {"a": 5.322, "b": 9.205, "c": 6.527, "beta": 105.8}, "sites": [["Ag", "2a", 0, 0, 0], ["Ag", "4g", 0, 0.3301, 0], ["Cu", "2d", 0, 0.5, 0.5], ["Rh", "4h", 0, 0.1667, 0.5], ["O", "4i", 0.1067, 0, 0.3369], ["O", "8j", 0.1146, 0.3309, 0.3371]]}}, "notes_on_the_results": {"notes": ["Through its 6 O, Cu shares edges with 6 Rh. Through its 6 O, Rh shares edges with 3 Cu and 3 Rh. That count leaves out Ag.", "Occupations of the d shells' natural orbitals, out of 1 for each spin, with U = 3 eV on Cu: Cu, majority 1.00 × 3, 0.99 × 2 and minority 1.00 × 3, 0.74, 0.49.", "The electrons with a U may settle in several states, and this is the lowest that a search found in this cell.", "The crystal comes out as a metal with its U, which suits insulators: a U favours moments, and an order of charges or orbitals that would open a gap can be missed."]}, "run_times": {"relaxation_and_ground_state": ["The learned potential PET-MAD, first guess at the structure, which DFT may not use (12 atoms): 12 s on 4 vCPUs (AMD EPYC).", "r²SCAN+U single point, 9 runs (12 atoms): from 9 s (40 k-points, spin-polarised, light settings) to 33 s (63 k-points, spin-polarised) on 4 vCPUs (AMD EPYC), summing to 2.9 min.", "r²SCAN+U single point, 21 runs (spin-polarised): from 10 s (12 atoms, 180 k-points, light settings) to 4.0 min (48 atoms, 192 k-points) on 16 vCPUs (AMD EPYC), summing to 12 min.", "r²SCAN+U search for the lowest filling of the orbitals, 2 runs (12 atoms, 18 k-points, spin-polarised, light settings): 12 to 26 s each on 4 vCPUs (AMD EPYC).", "r²SCAN+U relaxation, 3 runs (spin-polarised): from 42 s (12 atoms, 240 k-points, 8 steps) to 9.4 min (48 atoms, 192 k-points, 6 steps) on 16 vCPUs (AMD EPYC), summing to 11 min.", "r²SCAN+U single point with band energies, 3 runs (12 atoms, 768 k-points, spin-polarised): from 30 s (bands at 38 k-points) to 57 s (bands at 398 k-points) on 16 vCPUs (AMD EPYC), summing to 2.0 min.", "Together these used 6.9 vCPU-hours."]}}